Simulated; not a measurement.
{"formula": "Cu2ZnGeS4", "space_group": "I-4", "property": "surface energy and band edges", "of": {"face": "(1 1 0)", "terminations": ["CuGeS2, with CuZnS2 at 1.88 Å beneath it as cut", "CuZnS2, with CuGeS2 at 1.88 Å beneath it as cut"]}, "method": {"name": "r²SCAN on a slab, with HSE06 for the band edges that are marked so", "program": "dft", "known_error": "We haven't tested such a face's values against measurement."}, "notes": ["The surface stress is rough: in our test on one face of a metal, it went from 0.8 to 1.9 N/m with the mesh and the thickness.", "The cut breaks 5.1 Cu–S (2.28 to 2.30 Å), 2.5 Ge–S (2.26 Å) and 2.5 Zn–S (2.33 Å) bonds per nm², for the two new faces together.", "The slab's two sides differ, so its energy and stress are their means, and any pair of numbers is in the order of the terminations.", "The slab is bare and stoichiometric. A learned potential (PET-OMat) chose its cut and starting positions, from which r²SCAN relaxed it, with its middle held. A reconstruction may have been missed.", "The remaining notes are on the crystal's structure and ground state.", "r²SCAN puts Cu's and Ag's filled d levels too high, so such a compound's gap is typically 0.6 to 1.1 eV too narrow, and can close."], "caution": "Some of these results are doubtful; see the notes after them.", "structure": {"cell": {"a": 5.308, "c": 10.526}, "sites": [["Cu", "2a", 0, 0, 0], ["Cu", "2c", 0, 0.5, 0.25], ["Zn", "2b", 0, 0, 0.5], ["Ge", "2d", 0, 0.5, 0.75], ["S", "8g", 0.2423, 0.2501, 0.8729]], "relaxed_in": "r²SCAN", "starting_structure": "a calculated one from the Materials Cloud three-dimensional crystals database, as copied in the data set Massive Atomic Diversity", "slab": {"atoms": 40, "thickness_A": 18.8, "surface_cell": {"a": 6.46, "b": 6.46, "gamma": 109.0}}}, "values": {"mean_surface_energy_J_per_m2": 0.64, "ionisation_energy_eV": null, "electron_affinity_eV": null, "mean_tensile_surface_stress_averaged_over_directions_N_per_m": 0.4, "outer_atoms_move_out_from_slab_middle_A": [{"S": 0.13, "Cu": -0.47, "Ge": -0.06}, {"S": {"least": -0.03, "greatest": 0.26}, "Cu": -0.52, "Zn": -0.45}]}, "ground_state": {"method": "r²SCAN", "program": "dft", "energy_above_hull_meV_per_atom": 0, "magnetic_order": "none"}, "notes_on_the_results": {"notes": ["Once relaxed, the slab seems to have an electric field inside, which tilts its levels from one face to the other. So its levels are unreliable, and aren't given as values.", "The slab has no gap, because its faces have states of their own or charge passes between them. Moments or a larger reconstruction could open a gap and lower the energy."]}, "run_times": {"this_property": ["The learned potential PET-OMat, first guess at the structure, which DFT may not use (8 atoms): 9 s on 4 vCPUs (AMD EPYC).", "The learned potential PET-OMat, screening and relaxations of candidate slabs, 4 runs (at most 128 atoms): from 36 s (1 face) to 5.2 min (14 faces) on 16 vCPUs, summing to 7.4 min.", "r²SCAN single point, 20 runs: from 13 s (16 atoms, 72 k-points) to 4.4 min (80 atoms, 54 k-points, cell with vacuum) on 16 vCPUs, summing to 23 min.", "r²SCAN single point, 5 runs: from 10 s (8 atoms, 112 k-points) to 28 s (32 atoms, 4 k-points, cell with vacuum) on 4 vCPUs (AMD EPYC), summing to 73 s.", "r²SCAN relaxation in a fixed cell, 5 runs (cell with vacuum): from 20 s (24 atoms, 9 k-points, 5 steps) to 75 s (40 atoms, 36 k-points, 4 steps) on 16 vCPUs (AMD EPYC), summing to 3.4 min.", "HSE06 single point with band energies (8 atoms, 5×5×5 k-mesh, bands at 1 k-point): 24 s on 16 vCPUs (AMD EPYC).", "r²SCAN single point with band energies, 2 runs (8 atoms, bands at 1 k-point): 6 s (4×4×4 k-mesh) and 7 s (5×5×5 k-mesh) on 4 vCPUs (AMD EPYC).", "r²SCAN single point with band energies (48 atoms, 12 k-points, bands at 20 k-points, cell with vacuum): 65 s on 16 vCPUs (AMD EPYC).", "HSE06 single point, 2 runs (cell with vacuum): 8.8 min (32 atoms, 4 k-points) and 19 min (24 atoms, 16 k-points) on 16 vCPUs.", "Together these used 17 vCPU-hours.", "These runs were for 6 cuts of its faces together."]}}